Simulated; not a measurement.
{"formula": "AgAl5S8", "space_group": "F-43m", "property": "large polarons", "method": {"name": "r²SCAN, by Fröhlich's model and Feynman's solution of it, from the band masses, the Born charges and the vibrations at Γ", "program": "dft", "known_error": "In our tests on six simple semiconductors and halides, the electrons' coupling lay within 20% of the value that follows from measurements in five (listed by Devreese, arXiv:cond-mat/0004497) and was half of it in CuCl (whose measured phonon we took from memory), and holes, edges of d or f bands and compounds of Pb, Bi or Po weren't tested."}, "notes": ["Masses are in electron masses, at the polar phonons' energy from each band edge, and α is the Fröhlich coupling. The model leaves out short-range forces, which can trap a carrier whatever its α.", "Here k is in the reciprocal vectors of the cell that is given.", "The remaining notes are on the crystal's structure and ground state.", "r²SCAN puts Cu's and Ag's filled d levels too high, so such a compound's gap is typically 0.6 to 1.1 eV too narrow, and can close."], "structure": {"cell": {"a": 10.12}, "sites": [["Ag", "4a", 0, 0, 0], ["Al", "4c", 0.25, 0.25, 0.25], ["Al", "16e", 0.6318, 0.6318, 0.6318], ["S", "16e", 0.3832, 0.3832, 0.3832], ["S", "16e", 0.8632, 0.8632, 0.8632]], "relaxed_in": "r²SCAN", "starting_structure": "a calculated one from the Materials Project"}, "values": {"electron_frohlich_coupling": 0.635, "electron_polaron_binding_meV": 34, "electron_polaron_mass_m_e": 0.33, "hole_frohlich_coupling": 1.49, "hole_polaron_binding_meV": 81, "hole_polaron_mass_m_e": null, "mean_longitudinal_polar_phonon_meV": 54}, "ground_state": {"method": "r²SCAN", "program": "dft", "energy_above_hull_meV_per_atom": 27, "magnetic_order": "none"}, "notes_on_the_results": {"notes": ["ε∞ is 5.95 and ε₀ is 10.9, and 1/ε∞ − 1/ε₀, as a mean over directions, is 0.0761. The longitudinal polar modes that screen most lie at about 57 meV.", "Electrons, at Γ: the conductivity mass is 0.30, and α uses ⟨√m⟩² = 0.27. Summed over the polar modes, α is 0.63, and with a mean phonon of 54 meV the length √(ħ/2mω) is 16.2 Å. The polaron is bound by 34.3 meV, and its mass is 0.33.", "Holes, at a point near k = (0.33, 0.33, 0): the conductivity mass is 1.6, and α uses ⟨√m⟩² = 1.5. Summed over the polar modes, α is 1.49, and with a mean phonon of 54 meV the length √(ħ/2mω) is 6.9 Å. The polaron is bound by 81.3 meV, and its mass is 2.3. With the band's anisotropy, the coupling adds to the polaron's mass, to first order, as α = 1.95 would in a round band. By direction and band, the masses run from about 0.56 to 3.4 or more, so one mass stands for them only roughly. The band is no ellipsoid, and by a rough estimate its warping could change the polaron's mass by a tenth to a fifth. At 0.29 Å⁻¹ from this edge the band is still within 0.03 eV of it, where even the heaviest fitted mass would put it 0.10 eV away. So the band is flatter along that way than the model takes it to be, or has another valley there, and these carriers' values are rough. By another interpolation of the bands, summed over the whole zone with any other valleys, the conductivity mass is about 1.5 instead, so the polaron's mass counts as no value.", "Each band within 0.12 eV of an edge is calculated out to 0.4 Å⁻¹ from it, and interpolated smoothly between the calculated directions. The conductivity mass is from the carriers' mean squared speed in those bands, by Boltzmann's weights. Their kT is set to two fifths of the phonons' energy, so that a parabolic band's current would be carried at that energy.", "For the coupling and the range of masses, a band is taken as a parabola in each direction, which understates α and the polaron's mass where it flattens further out. Where it doesn't reach the phonons' energy, the parabola is fitted where it comes nearest to that, and is rough. In the coupling, a split-off band counts by its Boltzmann factor at 300 K, or is left out if it's over 0.04 eV away and flat in some direction. A polaron's mass is the conductivity mass times the factor that Feynman's whole solution gives for the ellipsoid that best fits its band."]}, "run_times": {"this_property": ["r²SCAN DFPT Γ-point phonons, permittivity and Born charges with their ground state (14 atoms, 4×4×4 k-mesh, further k-points of its own for the field's response): 20 s on 16 vCPUs (Intel Xeon).", "r²SCAN single point with band energies, 2 runs (14 atoms, 4×4×4 k-mesh): 7 s (bands at 1 k-point) and 29 s (bands at 49 k-points) on 4 vCPUs (Intel Xeon).", "r²SCAN single point with band energies (14 atoms, 4×4×4 k-mesh, bands at 99 k-points): 12 s on 16 vCPUs (Intel Xeon).", "r²SCAN single point with band energies (14 atoms, 4×4×4 k-mesh, bands at 169 k-points): 54 s on 4 vCPUs (Intel Xeon).", "Together these used 15 vCPU-minutes."]}}